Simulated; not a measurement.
{"formula": "MnSn2O2Br2", "space_group": "C2/m", "property": "one free layer's structure and bands, and the energy to peel it off the crystal", "method": {"name": "r²SCAN+U+rVV10 (U = 1.7 eV on Mn), with HSE06 for the gap that is marked so", "program": "dft", "known_error": "Layers with moments or a Hubbard U are all but untested against measurement, and in our tests of r²SCAN+rVV10 on others its exfoliation energies lay within the wide scatter of measurements for three crystals and 35% under the one measurement for a fourth, the gaps of 11 monolayers were on average a fifth narrower than tunnelling spectra give on a substrate (which itself narrows them), and the ionisation energies of three dichalcogenides were within 0.15 eV of the usual values on a substrate, so that with the narrow gaps their affinities came out 0.4 to 0.6 eV too large, while wide-gap BN's ionisation energy was 1.5 eV too small. Those tests were all without HSE06."}, "notes": ["The gap is called direct or indirect in the zone of the layer's magnetic cell.", "Here k is in the reciprocal vectors of the layer's cell.", "The layer's gap and levels depend on the Hubbard U, and on the program: in our tests on three such layers, two programs' gaps differed by 0.03 to 0.5 eV.", "The layer's other figures leave out spin–orbit coupling.", "The free layer keeps the order of spins that it has within the crystal, and no other was tried.", "The layer was relaxed with about 14 Å of vacuum between its images, keeping its symmetry, and wasn't tested for distortions or unstable vibrations. Its cell is converged to about 0.3% by its stress, with any steps made between relaxations in fixed cells.", "The space group and the ground state are the bulk crystal's, as are the sizes of the errors in the later notes, though their warnings about the method hold for the layer too.", "The remaining notes are on the crystal's structure and ground state.", "In our tests on oxides, the gap in r²SCAN with a U missed measured ones by 0.5 eV on average, and was about as often too wide as too narrow.", "r²SCAN+U+rVV10 can choose the wrong magnetic order, or give one to a crystal that really has none."], "caution": "Some of these results are doubtful; see the notes after them.", "values": {"exfoliation_energy_meV_per_Å2": 18.3, "exfoliation_energy_meV_per_atom": 58, "layer_band_gap_eV": 2.67, "layer_gap_is_direct": null, "layer_least_direct_gap_eV": 2.75, "layer_least_direct_gap_at": "k = (0.5, 0)", "layer_band_gap_hse06_eV": 3.19, "layer_band_gap_with_spin_orbit_eV": 2.64, "layer_ionisation_energy_eV": 5.94, "layer_electron_affinity_eV": 3.27, "layer_magnetic_order": "antiferromagnetic", "layer_thickness_between_outermost_nuclei_Å": 3.89, "layer_strain_when_freed_percent": {"least": -0.5, "greatest": 0.1}, "layer_spacing_in_the_crystal_Å": 6.69, "shortest_contact_between_layers_Å": 3.91}, "structure": {"free_layer": {"layer_group_in_its_standard_setting": "c2/m11", "cell": {"a": 6.343, "b": 7.331, "gamma": 106.8}, "columns": ["element", "x", "y", "height_Å", "moment_within_its_sphere_μB"], "atoms": [["Mn", 0.0, 0.0, 0.0, 4.16], ["Mn", 0.0, 0.5, 0.0, -4.16], ["Sn", 0.5355, 0.1339, -1.457, 0.0], ["Sn", 0.5355, 0.6339, -1.457, 0.0], ["Sn", 0.4645, 0.3661, 1.457, 0.0], ["Sn", 0.4645, 0.8661, 1.457, 0.0], ["O", 0.6558, 0.4139, -0.372, -0.02], ["O", 0.6558, 0.914, -0.372, 0.03], ["O", 0.3442, 0.0861, 0.372, 0.03], ["O", 0.3442, 0.586, 0.372, -0.02], ["Br", 0.0618, 0.2655, -1.943, 0.0], ["Br", 0.0618, 0.7654, -1.943, 0.0], ["Br", 0.9382, 0.2346, 1.943, 0.0], ["Br", 0.9382, 0.7346, 1.943, 0.0]], "relaxed_in": "r²SCAN+U+rVV10 (U = 1.7 eV on Mn)"}, "bulk_crystal": {"cell": {"a": 12.128, "b": 3.682, "c": 8.159, "beta": 124.89}, "sites": [["Mn", "2a", 0, 0, 0], ["Sn", "4i", 0.1841, 0, 0.7822], ["O", "4i", 0.1932, 0, 0.0565], ["Br", "4i", 0.4194, 0, 0.71]], "relaxed_in": "r²SCAN+U+rVV10 (U = 1.7 eV on Mn)", "starting_structure": "a calculated one from the Alexandria database"}}, "ground_state": {"method": "r²SCAN+U+rVV10", "program": "dft", "energy_above_hull_meV_per_atom": 7, "magnetic_order": "antiferromagnetic"}, "notes_on_the_results": {"notes": ["The layer's gap comes out indirect, with its valence top at a point near k = (0.42, −0.62) and its conduction bottom at k = (0.5, 0), but by under 0.1 eV, too little for the method to settle.", "In HSE06, by the DFT code, at the same positions and without spin–orbit coupling, the layer's gap is 3.19 eV. The crystal's gap in HSE06 is 2.76 eV.", "In the DFT code's r²SCAN+U+rVV10, the layer's gap is 2.64 eV with spin–orbit coupling and 2.67 eV without. The run with the coupling was started with the spins along the layer's normal.", "The cell given is the layer's magnetic one, with 2 times the area of its chemical cell.", "The shortest contact between the crystal's layers is Sn–Br, which may be partly a chemical bond, unlike those in the van der Waals crystals of our tests."]}, "run_times": {"this_property": ["r²SCAN+U+rVV10 single point, 8 runs (14 atoms, spin-polarised): from 6 s (12 k-points, cell with vacuum) to 22 s (48 k-points) on 16 vCPUs, summing to 82 s.", "r²SCAN+U+rVV10 relaxation in a fixed cell, 5 runs (14 atoms, 12 k-points, spin-polarised, cell with vacuum): from 12 s to 23 s (both of those: 4 steps) on 16 vCPUs, summing to 77 s.", "r²SCAN+U+rVV10 single point with band energies, 5 runs (14 atoms, spin-polarised, cell with vacuum): from 11 s (9 k-points, bands at 15 k-points) to 31 s (16 k-points, bands at 62 k-points) on 16 vCPUs (AMD EPYC), summing to 2.0 min.", "HSE06 single point with band energies (14 atoms, 12 k-points, bands at 1 k-point, spin-polarised, cell with vacuum): 50 s on 32 vCPUs (Intel Xeon).", "HSE06 single point with band energies (14 atoms, 36 k-points, bands at 5 k-points, spin-polarised): 24 s on 16 vCPUs (AMD EPYC).", "PBEsol+U single point (14 atoms, 12 k-points, spin-polarised): 8 s on 4 vCPUs (AMD EPYC).", "HSE06 single point (14 atoms, 36 k-points, spin-polarised): 26 s on 16 vCPUs (AMD EPYC).", "r²SCAN+U+rVV10+SOC single point with band energies (14 atoms, 9 k-points, bands at 15 k-points, cell with vacuum): 54 s on 16 vCPUs (Intel Xeon).", "Together these used 2.1 vCPU-hours."]}}